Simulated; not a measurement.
{"formula": "Cs2Al2O(AsO4)2", "space_group": "P-1", "property": "large polarons", "method": {"name": "r²SCAN, by Fröhlich's model and Feynman's solution of it, from the band masses, the Born charges and the vibrations at Γ", "program": "dft", "known_error": "In our tests on six simple semiconductors and halides, the electrons' coupling lay within 20% of the value that follows from measurements in five (listed by Devreese, arXiv:cond-mat/0004497) and was half of it in CuCl (whose measured phonon we took from memory), and holes, edges of d or f bands and compounds of Pb, Bi or Po weren't tested."}, "notes": ["Spin–orbit coupling is left out. Where an edge is made of the levels of As, other than s levels, it can change that carrier's mass severalfold, and the other values change with the mass.", "Masses are in electron masses, at the polar phonons' energy from each band edge, and α is the Fröhlich coupling. The model leaves out short-range forces, which can trap a carrier whatever its α.", "Here k is in the reciprocal vectors of the cell that is given.", "The remaining notes are on the crystal's structure and ground state.", "The gap in r²SCAN is typically 20 to 30% too narrow, by our tests."], "caution": "Some of these results are doubtful; see the notes after them.", "structure": {"cell": {"a": 5.028, "b": 7.25, "c": 8.212, "alpha": 95.26, "beta": 107.07, "gamma": 108.25}, "sites": [["Cs", "2i", 0.2141, 0.801, 0.6538], ["Al", "2i", 0.1659, 0.2329, 0.9751], ["As", "2i", 0.375, 0.6481, 0.2253], ["O", "1a", 0, 0, 0], ["O", "2i", 0.0431, 0.6805, 0.1926], ["O", "2i", 0.2887, 0.3984, 0.1777], ["O", "2i", 0.4017, 0.2492, 0.5745], ["O", "2i", 0.5075, 0.7516, 0.0736]], "relaxed_in": "r²SCAN", "starting_structure": "a calculated one from the Materials Cloud three-dimensional crystals database, as copied in the data set Massive Atomic Diversity"}, "values": {"electron_frohlich_coupling": 3.69, "electron_polaron_binding_meV": 134, "electron_polaron_mass_m_e": 1.1, "hole_frohlich_coupling": null, "hole_polaron_binding_meV": null, "hole_polaron_mass_m_e": null, "mean_longitudinal_polar_phonon_meV": 35}, "ground_state": {"method": "r²SCAN", "program": "dft", "energy_above_hull_meV_per_atom": 0, "magnetic_order": "none"}, "notes_on_the_results": {"notes": ["ε∞ is 2.53 and ε₀ is 6.34, and 1/ε∞ − 1/ε₀, as a mean over directions, is 0.237. The longitudinal polar modes that screen most lie between 10 and 119 meV. One mean stands for them only roughly.", "Electrons, at Γ: the conductivity mass is 0.48, and α uses ⟨√m⟩² = 0.48. Summed over the polar modes, α is 3.69, and with a mean phonon of 35 meV the length √(ħ/2mω) is 15.1 Å. The polaron is bound by 134 meV, and its mass is 1.1.", "Holes, at the zone-boundary point k = (−0.5, 0.5, 0.5): the conductivity mass is 6.5, and α uses ⟨√m⟩² = 11. Summed over the polar modes, α is 17.42, and with a mean phonon of 34 meV the length √(ħ/2mω) is 3.2 Å. The polaron is bound by 1190 meV, and its mass is 29000. With the band's anisotropy, the coupling is taken to add to the polaron's mass as α = 22.27 would in a round band. By direction and band, the masses run from about 3.8 to 37 or more, so one mass stands for them only roughly. The polaron's binding and mass are unsure, since so strongly coupled a carrier may well trap itself and hop, which a large polaron's model doesn't describe. None of these numbers for the holes counts as a value, since in r²SCAN another valley at the zone-boundary point k = (0.5, 0, 0), or a flat stretch of the band, lies within 0.05 eV of their edge, and the model leaves that out."]}, "run_times": {"this_property": ["r²SCAN DFPT Γ-point phonons, permittivity and Born charges with their ground state (15 atoms, 45 k-points, further k-points of its own for the field's response): 26 s on 16 vCPUs (AMD EPYC).", "r²SCAN single point with band energies, 4 runs (15 atoms, 45 k-points): from 6 s (bands at 37 k-points) to 9 s (bands at 189 k-points) on 16 vCPUs (AMD EPYC), summing to 30 s.", "r²SCAN single point with band energies (15 atoms, 45 k-points, bands at 15 k-points): 14 s on 4 vCPUs (Intel Xeon).", "Together these used 16 vCPU-minutes."]}}